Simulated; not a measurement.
{"film": "amorphous MgAl₂O₄", "guest": "Sn", "charge": "+2", "method": "Plane-wave PAW DFT in our DFT code, at Γ, in fixed periodic cells with one added atom of the guest. Many starts were proposed by a learned potential, and r²SCAN found every structure here, with a cutoff of 330 eV, coarse grids and a held total spin. Energies are single points at those structures, with a free spin and the program's search for lower electronic states, in r²SCAN, r²SCAN+rVV10 and PBEsol at 570 eV, and in HSE06 and DD-PBE0 at 510 eV. (The cutoffs are smooth, and the program's warnings quote their upper ends, 10% higher.) Another method may prefer another site, spin or path than r²SCAN's. DD-PBE0 is PBE0 with 1/ε∞ of exact exchange, here 0.36. A full shell with a wide gap was tested for a magnetic state only in r²SCAN. There is no spin–orbit coupling, and no thermal or zero-point term. A cell's highest filled and lowest empty Kohn–Sham levels are given where they lie at the guest, shifted for its images, which can put them outside the gap.", "cells": "The film is modelled by 6 periodic cells, with no surface, which were chosen from 8 for a low energy and a wide gap. First the learned potential PET-MAD-S 1.6 quenched them from the melt at a median rate of about 60 K/ps, with springs to keep hot anions from pairing. r²SCAN, in an earlier build of our DFT code, then aged each by keeping whichever of over 100 local disturbances lowered it, and r²SCAN+rVV10 relaxed it to zero stress. This record uses 2 of them.", "check_against_measurements": "This film and charge haven't been checked. In the method's main check, which it missed, singly charged ions' barriers in SiO₂ and As₂Se₃ were about a quarter too low. Six looser comparisons were from 56% too low to 31% too high, and four disputed or doubtful measurements were missed by factors of 2 to 9.", "known_errors": "Cells' barriers scatter by a median 21% of their mean. A missed chain leaves a barrier too high, and a missed site too low. Searched twice as hard from another seed, 11 barriers under 2.8 eV moved by a mean of 7% (37% at worst). Higher ones are usually too high: 11 moved by a mean of 12% (39% at worst), mostly downwards. The RPA, at r²SCAN's structures, differed from 113 full shells' barriers by a mean of 4%, and VASP's r²SCAN from 14 barriers by 1%. In cells four times as large, 9 barriers at charge +1 moved by a mean of 1.4%, and 3 other saddles weren't found again. Real films have rarer and deeper traps, and other defects, than a few small cells do.", "film_alone": {"atoms_in_a_cell": {"Al": 30, "Mg": 15, "O": 60}, "density_g_per_cm3": 3.11, "r²SCAN_permittivity_at_Γ_as_a_median_of_three_cells": {"static": 8.49, "optical": 2.79}, "gap_at_Γ_eV": {"r²SCAN": 4.29, "r²SCAN+rVV10": 4.22, "PBEsol": 3.54, "HSE06": 5.33, "DD-PBE0": 7.17}}, "definitions": "A cell's barrier is the highest top on the lowest chain of hops found that takes the guest from its lowest site to a site at least 10 Å away, and counts from the lowest site. The search, in r²SCAN, pulled the guest from the low sites in many directions, ran elastic bands between some of them, converged the saddles that mattered, and relaxed to both sides of each. The other methods were run only at the first site and r²SCAN's one or two highest tops, so they can miss their own highest. It's that atom's own barrier, with no field and no other defect. The charge is the whole cell's, and the barrier has no correction for its images. The film's strain energy is that of its atoms as they stand, with the guest taken away, over the untouched film. Its lasting change compares the last site with the first, each emptied and relaxed. Two of the film's atoms count as bonded up to 0.33 Å over their covalent radii's sum, unless both are Si, Ge, B or P and they share two or more N, O or C neighbours. A bond is listed as broken or made only if their distance also changes by over 0.5 Å, and a metal's contacts with metals, Si or Ge aren't listed.", "this_charge's_mean_energy_over_the_stablest_at_mid-gap_eV": {"r²SCAN": 0.0, "HSE06": 0.0}, "mean_barrier_eV": {"r²SCAN": 3.39, "r²SCAN+rVV10": 3.36, "PBEsol": 2.94, "HSE06": 3.38, "DD-PBE0": 3.52}, "methods_spread_percent_of_r²SCAN's": 17, "methods_agree_on_the_cells'_order": true, "rates": {"about": "log₁₀ of the rate a second of such a move, from each method's mean barrier, with an assumed prefactor of 10¹³ a second, no field, and the film and the charge unchanged. An error of 0.2 eV is 1.5 powers of ten at 400 °C.", "100 °C": {"r²SCAN": -32.8, "r²SCAN+rVV10": -32.4, "PBEsol": -26.7, "HSE06": -32.7, "DD-PBE0": -34.5, "r²SCAN's_slowest_and_fastest_cells": [-35.1, -30.3]}, "400 °C": {"r²SCAN": -12.4, "r²SCAN+rVV10": -12.2, "PBEsol": -9.0, "HSE06": -12.3, "DD-PBE0": -13.4, "r²SCAN's_slowest_and_fastest_cells": [-13.7, -11.0]}}, "by_cell": {"cell 1": {"search": "11 paths that a learned potential proposed, 418 pulls and 16 bands met 165 sites and 60 converged saddles, in 16,142 force calls, of which the last 5,205 gained little or nothing.", "barrier_eV": {"r²SCAN": 3.21, "r²SCAN+rVV10": 3.15, "PBEsol": 2.57, "HSE06": 3.28, "DD-PBE0": 3.53}, "r²SCAN": {"lowest_site": {"film's_bonds_changed": {"broken": {"Al–O": 2, "Mg–O": 7}, "made": {"Al–O": 3, "Mg–O": 8}}, "neighbours_Å": "O 2.20, O 2.27, O 2.27, O 2.60", "guest's_Bader_charge_e": 1.45, "cell's_moment_μB": 0, "highest_filled_level": {"over_the_film's_valence_edge_eV": 0.02, "share_on_the_guest": 0.34}, "film's_strain_energy_eV": 4.05, "atoms_within_3.6_Å_of_the_guest_xyz": "O -0.86 -1.85 0.83; O 0.92 -0.40 2.04; O -2.23 0.24 0.36; O 2.28 1.12 -0.55; O 0.89 2.36 1.31; O -0.12 2.53 -1.36; Al 0.53 -2.25 1.92; O -0.67 -2.01 -2.15; Al -2.55 -1.44 0.77; Al 1.40 2.66 -0.47; Mg -0.78 -3.22 -0.61; Al 0.55 0.90 3.20; Mg -1.66 1.90 -2.33; O 1.13 -0.12 -3.29; Al 0.94 -1.83 -2.84; O 0.99 -3.34 0.55; O 3.29 -1.34 0.50"}, "highest_top": {"distance_from_the_lowest_site_Å": 5.2, "film's_bonds_changed_since_then": {"broken": {"Al–O": 5, "Mg–O": 9}, "made": {"Al–O": 9, "Mg–O": 8}}, "neighbours_Å": "O 2.11, O 2.18, O 2.25, O 2.55", "guest's_Bader_charge_e": 1.4, "cell's_moment_μB": 0, "highest_filled_level": {"over_the_film's_valence_edge_eV": 0.55, "share_on_the_guest": 0.32}, "film's_strain_energy_eV": 5.56, "atoms_within_3.6_Å_of_the_guest_xyz": "O 1.14 -1.74 0.36; O -2.15 0.38 -0.09; O 2.10 0.48 -0.63; O 0.54 -0.97 -2.30; Al 2.07 -1.34 -1.31; Al 1.46 2.12 -1.10; O -1.65 -1.13 2.16; Al -2.03 2.09 0.52; O 0.95 0.01 2.82; Al 1.77 -1.33 1.99; O 0.04 2.15 -2.20; Al -2.97 -1.08 0.75; O -1.05 2.46 1.93; O 1.18 3.12 0.28; Mg -2.78 0.28 -1.96; Al -0.66 -0.38 3.45; Mg -0.69 -3.21 1.43"}, "hops": [{"top_eV": 2.57, "neighbours_at_the_top_Å": "O 1.95, O 2.20, O 2.26, O 2.53, Mg 2.83, Al 3.00", "next_site_eV": 0.43, "neighbours_there_Å": "O 2.08, O 2.27, O 2.32, O 2.58", "guest_moves_Å": 5.6, "film's_largest_move_Å": 4.8, "lesser_sites_passed": 8}, {"top_eV": 1.8, "neighbours_at_the_top_Å": "O 2.16, O 2.25, O 2.34, O 2.47, O 2.54", "next_site_eV": 0.4, "neighbours_there_Å": "O 2.10, O 2.13, O 2.18, O 2.56", "guest_moves_Å": 1.8, "film's_largest_move_Å": 1.6, "lesser_sites_passed": 2}, {"top_eV": 3.21, "neighbours_at_the_top_Å": "O 2.11, O 2.18, O 2.25, O 2.55", "next_site_eV": 1.07, "neighbours_there_Å": "O 2.10, O 2.11, O 2.16, O 2.59", "guest_moves_Å": 5.0, "film's_largest_move_Å": 1.2, "lesser_sites_passed": 1}, {"top_eV": 2.56, "neighbours_at_the_top_Å": "O 2.21, O 2.33, O 2.39, Mg 2.63, O 2.64", "next_site_eV": 1.01, "neighbours_there_Å": "O 2.09, O 2.20, O 2.32, O 2.34, Mg 3.02", "guest_moves_Å": 3.7, "film's_largest_move_Å": 1.5, "lesser_sites_passed": 1}, {"top_eV": 2.55, "neighbours_at_the_top_Å": "O 1.95, O 2.16, Mg 2.95", "next_site_eV": 0.69, "neighbours_there_Å": "O 1.98, O 2.27, O 2.40, O 2.64, Mg 2.79", "guest_moves_Å": 3.7, "film's_largest_move_Å": 2.2, "lesser_sites_passed": 3}, {"top_eV": 2.49, "neighbours_at_the_top_Å": "O 2.03, O 2.12, O 2.21, O 2.25, O 2.62, Al 2.70", "next_site_eV": 1.49, "neighbours_there_Å": "O 2.08, O 2.10, O 2.41, Mg 3.13", "guest_moves_Å": 5.8, "film's_largest_move_Å": 2.6, "lesser_sites_passed": 9}], "film's_bonds_changed_at_the_end": {"broken": {"Al–O": 7, "Mg–O": 6}, "made": {"Al–O": 6, "Mg–O": 7}}, "lasting_change_in_the_film_eV": -0.93}}, "cell 2": {"search": "3 paths that a learned potential proposed, 353 pulls and 14 bands met 105 sites and 35 converged saddles, in 12,370 force calls, of which the last 4,792 gained little or nothing.", "barrier_eV": {"r²SCAN": 3.56, "r²SCAN+rVV10": 3.57, "PBEsol": 3.3, "HSE06": 3.49, "DD-PBE0": 3.51}, "r²SCAN": {"lowest_site": {"film's_bonds_changed": {"broken": {"Al–O": 2, "Mg–O": 7}, "made": {"Al–O": 3, "Mg–O": 5}}, "neighbours_Å": "O 2.21, O 2.23, O 2.35, O 2.57", "guest's_Bader_charge_e": 1.43, "cell's_moment_μB": 0, "highest_filled_level": {"over_the_film's_valence_edge_eV": -0.59, "share_on_the_guest": 0.35}, "film's_strain_energy_eV": 2.42, "atoms_within_3.6_Å_of_the_guest_xyz": "O 1.98 -0.97 0.18; O 0.91 0.55 -1.96; O 1.14 2.03 0.33; O -0.38 -2.12 -1.39; O -1.71 0.45 -2.20; Al 2.00 1.80 -1.32; O -2.79 1.25 0.34; O -0.15 1.00 2.95; Al -1.79 -1.32 -2.27; Al 1.83 -2.09 1.54; O 0.34 -2.93 1.41; Mg 1.11 -1.61 -2.65; Mg 1.74 1.69 2.27; Al -0.01 -3.42 -0.23; Al -0.26 0.85 -3.35; Al -2.85 1.48 -1.37; Al 3.54 -0.12 0.36; Mg -3.46 -0.64 0.59"}, "highest_top": {"distance_from_the_lowest_site_Å": 10.0, "film's_bonds_changed_since_then": {"broken": {"Al–O": 2, "Mg–O": 3}, "made": {"Al–O": 2, "Mg–O": 4}}, "neighbours_Å": "O 1.93, O 2.07, O 2.51, Mg 2.75", "guest's_Bader_charge_e": 1.3, "cell's_moment_μB": 0, "highest_filled_level": {"over_the_film's_valence_edge_eV": 0.19, "share_on_the_guest": 0.31}, "lowest_empty_level": {"over_the_film's_valence_edge_eV": 3.29, "share_on_the_guest": 0.44}, "film's_strain_energy_eV": 5.89, "atoms_within_3.6_Å_of_the_guest_xyz": "O 0.33 0.18 1.89; O 0.56 1.48 -1.34; O -2.02 0.84 -1.23; Mg 0.38 -1.61 -2.20; O -1.17 -2.26 -1.04; Al 1.26 -1.26 2.38; Al 1.53 2.52 -0.39; Al -2.33 -0.93 -1.62; Al -0.74 1.35 -2.59; O 0.69 2.74 1.14; Al -0.54 -3.04 0.47; O -0.05 -2.44 2.06; O -1.01 -0.47 -3.08; O 2.21 -0.87 -2.44; Mg 1.07 1.76 2.77; O 3.07 1.85 0.14"}, "hops": [{"top_eV": 3.37, "neighbours_at_the_top_Å": "O 1.94, O 2.35, O 2.60, O 2.64, Al 2.79", "next_site_eV": 2.29, "neighbours_there_Å": "O 2.12, O 2.13, O 2.16", "guest_moves_Å": 4.8, "film's_largest_move_Å": 2.0, "lesser_sites_passed": 5}, {"top_eV": 3.46, "neighbours_at_the_top_Å": "O 2.04, O 2.09, O 2.38, O 2.59, Al 2.86", "next_site_eV": 1.94, "neighbours_there_Å": "O 2.07, O 2.19, O 2.32, O 2.55, Al 2.86", "guest_moves_Å": 3.3, "film's_largest_move_Å": 2.3, "lesser_sites_passed": 2}, {"top_eV": 3.02, "neighbours_at_the_top_Å": "O 1.96, O 2.14, O 2.20, O 2.60, Mg 3.10", "next_site_eV": 2.79, "neighbours_there_Å": "O 1.99, O 2.09, O 2.12, O 2.60, Mg 2.78", "guest_moves_Å": 1.2, "film's_largest_move_Å": 1.7}, {"top_eV": 3.37, "neighbours_at_the_top_Å": "O 2.04, O 2.11, O 2.42, O 2.48, O 2.49, Al 2.65, Mg 2.86", "next_site_eV": 2.52, "neighbours_there_Å": "O 2.00, O 2.11, O 2.26, O 2.55, Al 2.76", "guest_moves_Å": 0.6, "film's_largest_move_Å": 0.9, "lesser_sites_passed": 2}, {"top_eV": 2.73, "neighbours_at_the_top_Å": "O 2.08, O 2.14, O 2.16, Al 2.83", "next_site_eV": 2.36, "neighbours_there_Å": "O 2.09, O 2.20, O 2.33, O 2.44", "guest_moves_Å": 1.0, "film's_largest_move_Å": 1.3, "lesser_sites_passed": 2}, {"top_eV": 3.56, "neighbours_at_the_top_Å": "O 1.93, O 2.07, O 2.51, Mg 2.75", "next_site_eV": 0.76, "neighbours_there_Å": "O 2.00, O 2.27, O 2.38, O 2.59, Mg 3.09", "guest_moves_Å": 3.2, "film's_largest_move_Å": 0.9}], "film's_bonds_changed_at_the_end": {"broken": {"Al–O": 1, "Mg–O": 2}, "made": {"Al–O": 1, "Mg–O": 3}}, "lasting_change_in_the_film_eV": 0.94}}}, "doubts": ["Some of these results are doubtful; see the notes after them."], "notes_on_the_results": {"doubts": ["In cell 2 the guest leaves the film damaged, so a lower way probably exists, which may be a collective one."]}, "run_times": ["further relaxations at one charge, in r²SCAN at the searches' cutoff, in our DFT code, 2 runs (106 atoms): 53 to 65 s each on one H100.", "a stretch of the search for hops, in r²SCAN at the searches' cutoff, in our DFT code, 4 runs (106 atoms): 267 to 1,015 s each on one H100.", "searches for saddles and their ends with a learned potential, and not DFT, 4 runs (106 atoms): 318 to 633 s each on one shared H100.", "saddles from proposed paths, in r²SCAN at the searches' cutoff, in our DFT code, 2 runs (106 atoms): 93 to 235 s each on one H100.", "bands that could complete a lower chain, in r²SCAN at the searches' cutoff, in our DFT code (106 atoms): 53 s on one H100.", "single points in r²SCAN, with the search for lower states, in our DFT code, 8 runs (105 to 106 atoms): 75 to 325 s each on 8 vCPUs (AMD EPYC 9755).", "single points in r²SCAN, then r²SCAN+rVV10, then PBEsol, with the search for lower states, in our DFT code, 5 runs (106 atoms): 53 to 94 s each on 8 vCPUs (AMD EPYC 9755).", "single points in HSE06, then DD-PBE0, with the search for lower states, in our DFT code, 5 runs (106 atoms): 15 to 25 s each on one H100.", "relaxations of the film with the guest taken out, in r²SCAN at the searches' cutoff, in our DFT code, 2 runs (105 atoms): 230 to 384 s each on 4 vCPUs (AMD EPYC 9755)."]}